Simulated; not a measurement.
{"formula": "NbSe4", "space_group": "P4/mcc", "property": "electron–phonon coupling and superconductivity", "method": {"name": "An attempt at harmonic phonons and their coupling to the electrons by linear response in r²SCAN, without spin–orbit coupling", "program": "dft", "known_error": "In our tests, several metals that have been made had an imaginary phonon in PBEsol, and of the 48 that didn't, three had one in r²SCAN."}, "caution": "The crystal's structure or ground state is in some doubt; see the notes after the results.", "structure": {"cell": {"a": 5.951, "c": 6.445}, "sites": [["Nb", "2a", 0, 0, 0.25], ["Se", "8m", 0.1344, 0.3367, 0]], "relaxed_in": "r²SCAN", "starting_structure": "a calculated one from the Materials Project"}, "values": {"electron_phonon_coupling_lambda": null, "superconducting_temperature_K": null}, "ground_state": {"method": "r²SCAN", "program": "dft", "energy_above_hull_meV_per_atom": 49, "magnetic_order": "none"}, "notes_on_the_results": {"notes": ["No value is given. In r²SCAN it has an imaginary harmonic phonon, of 10.2i meV at q = (0.33, 0.33, 0.33) in the reciprocal axes of the cell that is given. The crystal may distort, or be held by its atoms' own motion, or the functional may be wrong. In that phonon, Nb has 72% of the atoms' mean square displacement and Se 28%. That displacement is 74% along c and 26% in the plane of a and b. Of the mean square motion between Nb and its nearest neighbours (Se), 15% is along the bonds and the rest across them. There were 2 runs, in which the phonons' mesh, the k-points and the Fermi surface's mesh stood for supercells of the following widths. At 13, 39 and 103 Å, some phonons came out imaginary between the calculated wavevectors. At 18, 36 and 95 Å, a calculated phonon was imaginary, at 10.2i meV.", "The remaining notes are on the crystal's structure and ground state.", "Another structure of this formula, one from the Materials Project in space group P4/ncc, lies 10 meV per atom below the crystal."]}, "run_times": {"this_property": ["r²SCAN single point, 2 runs (10 atoms): 7 s (36 k-points) and 15 s (360 k-points) on 4 vCPUs (Intel Xeon 6975P-C).", "r²SCAN relaxation (10 atoms, 192 k-points, 2 steps): 18 s on 4 vCPUs (Intel Xeon Platinum 8259CL).", "r²SCAN DFPT electron–phonon coupling with its ground state, Boltzmann resistivity and Eliashberg equations, completed despite an imaginary phonon (10 atoms, 216 k-points, 8-point q-mesh, 4,096-point fine k- and q-mesh): 15 min on 60 vCPUs (AMD EPYC).", "r²SCAN DFPT electron–phonon coupling with its ground state, Boltzmann resistivity and Eliashberg equations, stopped early after an imaginary phonon (10 atoms, 6×6×6 k-mesh, 3×3×3 q-mesh): 3.3 min on 60 vCPUs (Intel Xeon).", "Together these used 19 vCPU-hours."]}}